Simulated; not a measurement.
{"formula": "Cu2MgO4", "space_group": "I4_1/a", "property": "point defect", "of": {"defect": "interstitial O"}, "method": {"name": "r²SCAN supercell at one k-point, searched from several starting structures in PBEsol, corrected for its size, and set against HSE06's band edges", "program": "VASP 6.6.1, with our DFT code for the band edges and the permittivity, and pydefect 0.10.1 for the correction"}, "notes": ["Charges from +2 to −2 were calculated, in a supercell of 84 atoms whose images lie 9.7 Å apart. There, at one mean-value k-point, away from Γ, VASP relaxed 18 defect structures with PBEsol, and then, with r²SCAN, the best at each charge that the defect held. A relaxation stops, often at its first step in the second functional, once it is predicted to gain under 4 meV more in the first or 8 meV in the second, and that gain is counted. One that runs out of steps may have up to 50 meV left. The size correction (after Kumagai and Oba) uses a static permittivity of 11 to 24 by axis.", "The remaining notes are on the crystal's structure and ground state.", "In our tests on oxides and fluorides of Cu or Ag that is beyond divalent, the gap in r²SCAN was typically 45 to 65% narrower than HSE06's, which may itself be too wide."], "caution": "Some of these results are doubtful; see the notes after them.", "values": {"host_band_gap_eV": 2.12, "stable_charges": [2, 1, 0], "transition_levels": [{"charges": "+2/+1", "above_valence_band_eV": 0.68, "below_conduction_band_eV": 1.44}, {"charges": "+1/0", "above_valence_band_eV": 1.01, "below_conduction_band_eV": 1.11}], "formation_energy_with_fermi_level_at_valence_band_top_eV": {"+2": 0.44, "+1": 1.12, "0": 2.13}, "formation_energy_with_fermi_level_in_mid_gap_eV": 2.13, "growth_for_these_energies": {"chemical_potentials_from_elements_at_0_K_eV": {"O": 0.0}, "in_equilibrium_with": ["the phases into which the crystal would decompose, in its place"]}, "unpaired_electrons": {"+2": 0, "+1": 1, "0": 0}, "capture_of_a_carrier": {"charge_before": 1, "captures": "electron", "zero_phonon_line_eV": 1.11, "relaxation_energy_eV": 0.63, "mean_phonon_energy_meV": 34, "huang_rhys_factor": 18.9, "classical_barrier_to_nonradiative_capture_eV": 0.09, "emission_peak_if_radiative_eV": 0.48, "emission_width_at_300_K_eV": 0.45}}, "structure": {"origin_choice": 2, "cell": {"a": 5.368, "c": 9.313}, "sites": [["Cu", "8c", 0, 0, 0], ["Mg", "4b", 0, 0.25, 0.625], ["O", "16f", 0.1569, 0.0468, 0.8272]], "relaxed_in": "r²SCAN", "starting_structure": "a calculated one from the Alexandria database"}, "ground_state": {"method": "r²SCAN", "program": "our DFT code", "energy_above_hull_meV_per_atom": 12, "magnetic_order": "none"}, "notes_on_the_results": {"notes": ["Aligned by the mean electrostatic potential, HSE06's valence-band top lies 0.93 eV below r²SCAN's, and its conduction-band bottom 0.33 eV above r²SCAN's, whose gap is 0.86 eV with the supercell's settings. Unless it is said below, a deep level stays put while those edges move, so its depth changes by that edge's shift.", "At a charge of 0, it has 1 O at 1.38 Å. At a charge of +1, with one unpaired electron and 73% of the atoms' spin on three O, it has 1 O at 1.40 Å. At a charge of +2, it has 1 O at 1.37 Å.", "By these energies the crystal can't form from O₂ at 1000 K and 1 bar (−1.10 eV for O), so, of the growths that its competing phases allow, the one that needs the least of that gas is taken, whether or not it is the best. These energies put the crystal 10 meV per atom above its competing phases of other formulas, which is within the functional's error, so it is taken as level with them, which narrows the chemical potentials' range or fixes them.", "At a charge of +1 the defect can capture an electron from the conduction-band bottom, which frees 1.11 eV. The atoms then move, by 6.2 amu^½ Å in mass-weighted distance, and give 0.63 eV to phonons, so the emission peaks at 0.48 eV. Of that relaxation, 0.07 eV is the correction for the cell's size, mostly for the ions' polarisation beyond it. The motion and its forces are only those within the cell. By the forces that set off that motion, the phonons' mean energy is 34 meV, and so the Huang–Rhys factor is 19. That makes the band 0.34 eV wide at half its height in the cold, and 0.45 eV at 300 K. The two states' parabolas cross 0.09 eV up, which is the classical barrier to capture without light. Any error in HSE06's gap passes into these energies. Stiff modes rule the phonons' mean energy, so the Huang–Rhys factor is a lower bound. In our tests in GaN, this method's emission peaks were 0.15 to 0.9 eV too low.", "The level (+2/+1) lies inside r²SCAN's own valence band, and would leave the gap if it moved with that edge to HSE06's. Each charge's spin was chosen at a k-point that splits degenerate levels, and in PBEsol unless another came close there, so a higher one may be the true one. Only its likeliest places were calculated, so a lower one may have been missed. Only the nearest neighbours are listed, so longer bonds may be left out."], "on_the_method": {"known_error": "This sort of defect wasn't checked systematically, but donors' levels deeper than 0.1 eV were 0.4 eV from measured ones on average, and anion vacancies' 0.6 eV; formation energies were 0.5 eV off for Schottky and Frenkel pairs, nearly all in halides, and a like calculation of neutral oxygen vacancies was 0.8 eV off."}}, "run_times": {"this_property": ["Our DFT code, r²SCAN single point (14 atoms, 75 k-points): 3 s on 4 vCPUs (AMD EPYC).", "Our DFT code, HSE06 single point with band energies (14 atoms, 5×5×5 k-mesh, bands at 1 k-point): 47 s on 16 vCPUs (Intel Xeon).", "Our DFT code, r²SCAN single point with band energies (14 atoms, 128 k-points, bands at 4 k-points): 4 s on 4 vCPUs (AMD EPYC).", "Our DFT code, r²SCAN DFPT Γ-point phonons, permittivity and Born charges with their ground state (14 atoms, 6×6×6 k-mesh, further k-points of its own for the field's response): 47 s on 16 vCPUs (AMD EPYC).", "pydefect, finite-size charge corrections, 15 runs: 2 to 4 s each on 4 vCPUs, summing to 39 s.", "Its runs, timed or not, include those on the perfect crystal, and any on an element, but not those behind its hull of competing phases."]}}